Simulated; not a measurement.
{"step": "CH3OH* → CH2OH* + H*", "covered_by": "CO*, 14 in the cell, or 12.5 a nm²", "face": "Mo(110)", "about": "Part of a network of reactions for the thermal atomic layer deposition of Mo on itself. The slab was cut from the crystal at rev-vdW-DF2's lattice (a = 3.149 Å), and is 6.7 Å thick, with its lowest 50% of atoms held. In rev-vdW-DF2's tests of this slab with Cl, CO and an adatom, a finer k-mesh than the energies' moved an energy of adsorption by up to 0.03 eV (1.5%), a wider cell (where the site was the same) by 0.02 eV (0.8%), and more held layers by 0.02 eV (0.9%), where the percentages are of those energies' mean size. ", "method": "Plane-wave PAW DFT in our DFT code. rev-vdW-DF2 made the structures and vibrations, from starts that learned potentials proposed, and r²SCAN+rVV10, optB88-vdW and RPBE are single points on those structures. optB88-vdW is close kin to rev-vdW-DF2, so their agreement shows little. RPBE has no dispersion, so it binds large fragments too weakly, to the slab and to each other. A star marks what is adsorbed. Energies are electronic, with no zero-point energy unless they say so. PET-MAD ran with D3 dispersion. The slab is Mo64, with its lowest 32 atoms held, in a cell of 1.12 nm² by 25 Å, with a dipole correction. Its k-mesh is 2×2 shifted for structures and 3×3 for energies, which are extrapolated from a Gaussian smearing of 0.2 eV. Each energy had a search for lower electronic states. rev-vdW-DF2's also tested for a magnet, and the other methods have spin only where it found one. In a bond or a structure the slab's atoms are marked (s) and the layer's (l), and z is from the slab's highest atom under the layer alone. Atoms count as bonded within 1.22 times the sum of their covalent radii plus 0.1 Å, and hollows of different stacking aren't told apart. Wavenumbers are with the slab held still, so by the reduced mass the stretch of a bond to one of its atoms is too low, by up to about half where that atom is much the lighter. The layer is held still too, so the stretch of a heavy atom's bond to one of its light atoms can be several times too low. The layer's copies are spectators, and whatever the equation names is added to them. Every structure has that same count, which stay whole on the slab but are arranged anew, and its energy is taken against the layer alone, as its own search arranged it, which needn't be the lowest way. What is added can squeeze the spectators into the rest of a small cell, which can cost more than on a wide face at this coverage. Only a metal atom that is added, bare or in a complex, may bond to spectators, and not if one of its ligands is their like. Any other bond to one counts as another species, and so as another step. Whether such a layer would form, or last at a process's temperature, isn't tested here. Each reactant and product is at its lowest found, in a cell of its own with the whole layer.", "the_layer_alone_in_rev-vdW-DF2": {"copies_by_their_bonds": {"C to 1 Mo": 6, "C to 2 Mo": 4, "C to 3 Mo": 4}}, "search": "The learned potential PET-MAD began 18 scans and 40 guesses with the bonds half made, tried tops in 112 further arrangements of the spectators, and refined the lowest. DFT tried 2 of its lowest paths, and a lower one may exist. Moves between sites, of the spectators too, are taken to be faster than the step.", "known_errors": ["Against 15 barriers of small molecules on Ru, Rh, Ir and NiAl, derived from measurements (three are those of functionals that match molecular beams, one of them RPBE), the mean absolute error was 0.41 eV (46% of the mean size) in rev-vdW-DF2, 0.50 (55%) in r²SCAN+rVV10, 0.35 (39%) in optB88-vdW and 0.16 (18%) in RPBE. On average rev-vdW-DF2 put the 7 from the gas 0.56 eV (77%) too low, the 5 splittings on the surface 0.29 eV (31%) too low and the 3 recombinations 0.28 eV (22%) too high. In rev-vdW-DF2, 29 differences between them of over 0.2 eV (0.87 on average) were 58% off, and 86% had the right sign. So rev-vdW-DF2 missed our pass mark (0.2 eV and 25%, with differences under 50% off and 85% right in sign). RPBE met it. Trends between faces are barely tested. No measured case had a halogen, a precursor or a large ligand, or was on Mo or a silicide.", "That check is of clean faces. Among spectators only two values were checked, water's binding among O on Ru and CO's barrier to burning among O on Rh (with 0.44 of a layer, against the measured 0.5), and the mean absolute error was 0.18 eV (20% of the mean size) in rev-vdW-DF2, 0.33 (37%) in r²SCAN+rVV10, 0.18 (21%) in optB88-vdW and 0.27 (30%) in RPBE. These are too few for a pass.", "A lower arrangement may exist. A fragment that is no step's reactant has seldom had such a start.", "Of 161 random states and tops on covered faces, a search twice as long from another seed found one lower by over 0.1 eV for 29 (18%), by 1.12 eV at most, and only a higher one for 25. It found one for 1 of the 2 that had none.", "In 14 random cases with no spin in the narrower cells, VASP's r²SCAN+rVV10 gave the saddles' heights over their two ends within 0.008 eV of this program's on average (1.0% of their mean size), and 0.04 eV at worst."], "outcome": "The top is a saddle that was converged on DFT's forces, with a negative curvature along its mode. DFT relaxations from its two sides gave the structures before and after it. Those could stop at 0.05 eV/Å, so either may be a shelf and no true minimum.", "top_above_the_reactants_eV": {"covered": {"rev-vdW-DF2": 1.06, "r²SCAN+rVV10": 1.05, "optB88-vdW": 1.26, "RPBE": 1.56, "range": "0.51 eV, 41% of their mean size (0.21 eV without RPBE)"}, "clean": {"rev-vdW-DF2": 0.69, "r²SCAN+rVV10": 0.72, "optB88-vdW": 0.78, "RPBE": 0.91}}, "top_above_the_free_molecule_eV": {"covered": {"rev-vdW-DF2": 0.56, "r²SCAN+rVV10": 0.11, "optB88-vdW": 0.85, "RPBE": 2.54, "range": "2.43 eV, 239% of their mean size (0.74 eV without RPBE)", "signs": "agree"}, "clean": {"rev-vdW-DF2": -0.15, "r²SCAN+rVV10": -0.25, "optB88-vdW": -0.09, "RPBE": 0.63}}, "top_above_the_products_eV": {"covered": {"rev-vdW-DF2": 0.74, "r²SCAN+rVV10": 0.99, "optB88-vdW": 0.62, "RPBE": 0.61, "range": "0.38 eV, 51% of their mean size (0.37 eV without RPBE)"}, "clean": {"rev-vdW-DF2": 1.25, "r²SCAN+rVV10": 1.38, "optB88-vdW": 1.25, "RPBE": 1.17}}, "reaction_energy_eV": {"covered": {"rev-vdW-DF2": 0.32, "r²SCAN+rVV10": 0.05, "optB88-vdW": 0.64, "RPBE": 0.95, "range": "0.90 eV, 184% of their mean size (0.59 eV without RPBE)", "signs": "agree"}, "clean": {"rev-vdW-DF2": -0.56, "r²SCAN+rVV10": -0.66, "optB88-vdW": -0.47, "RPBE": -0.26}}, "rise_of_the_top_from_the_clean_face_eV": {"rev-vdW-DF2": 0.7, "r²SCAN+rVV10": 0.36, "optB88-vdW": 0.94, "RPBE": 1.9, "range": "1.54 eV, 158% of their mean size (0.58 eV without RPBE)", "signs": "agree"}, "rates": {"about": "By transition-state theory, at kT/h over the highest in free energy of the top and the two sides, with no tunnelling, diffusion or count of equivalent paths. Where two fragments meet, a constant is per site, and is to be multiplied by both coverages. The adsorbate's atoms vibrate harmonically on a rigid slab, with imaginary modes and those under 50 cm⁻¹ raised to that, which understates the entropy of what is loosely bound. They leave out the layer's own vibrations and the entropy of its arrangements.", "°C": [200, 300, 400], "forward": {"rev-vdW-DF2_zero_point_change_to_the_top_eV": -0.16, "rev-vdW-DF2_prefactor_over_the_top_at_300_°C_per_s": "8.7e+11", "log10_rate_constant_per_s": {"rev-vdW-DF2": [2.4, 4.0, 5.2], "r²SCAN+rVV10": [2.5, 4.1, 5.3], "optB88-vdW": [0.2, 2.2, 3.7], "RPBE": [-3.0, -0.4, 1.5], "range": [5.5, 4.5, 3.8], "range_without_RPBE": [2.3, 1.9, 1.6]}}, "backward": {"rev-vdW-DF2_zero_point_change_to_the_top_eV": -0.03, "rev-vdW-DF2_prefactor_over_the_top_at_300_°C_per_s": "1.1e+13", "log10_rate_constant_per_s": {"rev-vdW-DF2": [5.5, 6.9, 7.8], "r²SCAN+rVV10": [2.8, 4.6, 5.9], "optB88-vdW": [6.7, 7.9, 8.7], "RPBE": [6.8, 8.0, 8.8], "range": [4.0, 3.4, 2.9], "range_without_RPBE": [3.9, 3.3, 2.8]}}, "from_the_gas": {"about": "Of an ideal gas that is trapped at every collision, and then either leaves or takes this step, on 15 sites a nm². It assumes a free way to where the path begins, which may be a ready hole in the layer, so the real chance may be orders of magnitude lower.", "collisions_per_site_and_s_at_10_Pa": [14000.0, 13000.0, 12000.0], "log10_chance_per_collision_if_the_way_in_is_free": {"rev-vdW-DF2": [-10.5, -9.5, -8.8], "r²SCAN+rVV10": [-5.7, -5.6, -5.5], "optB88-vdW": [-13.6, -12.1, -11.0], "RPBE": [-31.6, -26.9, -23.6], "range": [25.9, 21.3, 18.1], "range_without_RPBE": [7.9, 6.5, 5.5]}}}, "in_rev-vdW-DF2": {"apart": {"CH3OH*": "O to 1 Mo", "CH2OH*": "C to 2 Mo; H to 1 Mo; O to 1 Mo", "H*": "H to 3 Mo"}, "along_the_path": {"before": {"eV_against_the_top_on_the_structures_mesh": -0.86, "parting_C1–H3_Å": 1.1, "bonded": "O to 2 Mo"}, "top": {"eV_against_the_top_on_the_structures_mesh": 0.0, "parting_C1–H3_Å": 1.57, "bonded": "C to 1 Mo; H to 2 Mo; O to 2 Mo"}, "after": {"eV_against_the_top_on_the_structures_mesh": -0.5, "parting_C1–H3_Å": 2.33, "bonded": "C to 1 Mo; H to 3 Mo; O to 2 Mo"}}, "at_the_top": {"bonds_to_the_slab_Å": {"C1–Mo(s)": [2.38], "H3–Mo(s)": [1.84, 1.96], "O5–Mo(s)": [2.27, 2.37]}, "own_bonds_Å": {"C1–H2": 1.09, "C1–H4": 1.1, "C1–O5": 1.46, "O5–H6": 1.0}, "bader_charge_e": -0.27, "bader_charges_e": {"C1": 0.15, "H2": 0.13, "H3": -0.13, "H4": 0.09, "O5": -1.12, "H6": 0.62}, "work_function_eV": {"the_layer_alone": 6.69, "with_it": 6.64}, "wavenumbers_cm-1": "756i 235 267 342 355 456 584 620 864 897 1151 1175 1283 1424 1583 2985 3117 3183", "to_the_nearest_spectators_Å": ["H6–O(l) 1.88", "H2–O(l) 2.05", "H3–C(l) 2.12"], "structure_Å": "C1 0.00 0.00 2.15; H2 0.93 0.18 2.68; H3 -0.98 0.80 1.22; H4 -0.83 0.16 2.85; O5 -0.04 -1.40 1.72; H6 0.03 -2.04 2.49; Mo(s) 0.30 0.73 -0.10; Mo(s) -2.43 0.78 -0.10; Mo(s) 1.20 -1.84 -0.12; Mo(s) -1.54 -1.81 -0.06; O(l) 1.04 -3.61 2.75; O(l) 2.36 1.65 2.83; C(l) -2.95 1.36 1.76"}}, "notes": ["In RPBE the reactant lies above the free molecule at this structure, so barriers and rates from that state mean little there."], "run_times": ["a search for a fragment's layers with the learned potential PET-MAD (104 atoms): 2,762 s on 16 vCPUs (AMD EPYC).", "anneals by molecular dynamics, and relaxations with a learned potential, and not DFT (92 atoms): 118 s on one shared H100.", "relaxations with a learned potential, and not DFT (92 atoms): 1 s on one shared H100.", "rev-vdW-DF2 relaxation of a slab in our DFT code, 4 runs (92 atoms): 68 to 89 s each on 16 vCPUs (AMD EPYC).", "rev-vdW-DF2 single point on a slab in our DFT code, with a search for lower electronic states, 4 runs (92 to 98 atoms): 38 to 391 s each on 16 vCPUs (AMD EPYC, Intel Xeon).", "a search for a fragment's poses with the learned potential PET-MAD (70 atoms): 112 s on 16 vCPUs (AMD EPYC).", "a search for a step's saddles with the learned potential PET-MAD, 2 runs (70 to 98 atoms): 476 to 2,343 s each on 16 vCPUs (AMD EPYC).", "a search for a fragment's poses among spectators with the learned potential PET-MAD (98 atoms): 543 s on 16 vCPUs (Intel Xeon).", "rev-vdW-DF2 search for a saddle and its ends in our DFT code, with the learned potential PET-MAD choosing the steps (98 atoms): 1,256 s on 16 vCPUs (Intel Xeon).", "r²SCAN+rVV10 single point on a slab in our DFT code, with a search for lower electronic states, 2 runs (92 to 98 atoms): 168 to 361 s each on 16 vCPUs (AMD EPYC, Intel Xeon).", "optB88-vdW single point on a slab in our DFT code, with a search for lower electronic states, 2 runs (92 to 98 atoms): 69 to 78 s each on 16 vCPUs (AMD EPYC).", "RPBE single point on a slab in our DFT code, with a search for lower electronic states, 2 runs (92 to 98 atoms): 57 to 59 s each on 16 vCPUs (AMD EPYC).", "rev-vdW-DF2 force constants of an adsorbate by finite differences in our DFT code (98 atoms): 565 s on 16 vCPUs (AMD EPYC)."]}